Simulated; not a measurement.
{"formula": "ErCoGe2", "space_group": "Cmcm", "property": "relaxed structure and formation energy", "method": {"name": "r²SCAN", "program": "our DFT code", "known_error": "On compounds of trivalent lanthanides with 4f in the core in our tests, it missed measured volumes by 1.5% and five formation enthalpies by 0.1 eV per atom on average. Its competing phases and elements may have used one too. Put on one zero, their energies agreed within 0.13 meV per atom in nine of ten, but about one magnetic run in fifty ended in another state."}, "notes": ["A learned potential took the relaxation's first steps, and DFT finished it. No distortion of lower symmetry was looked for, except any that an order of spins or orbitals brings, so the crystal may be unstable against one.", "The hull is built from a list of measured and predicted phases of these elements, in the same method. Most of those were relaxed by a learned potential and then loosely by DFT, which in a few left the potential's cell as it was.", "The states at the Fermi level are averaged over about 0.1 eV.", "A label such as Ge1 counts that element's sites, in the structure's order.", "The formation energy is relative to hcp Er (taken without spin, though weak 5d moments would lower it by about 20 meV per atom), ferromagnetic fcc Co (lower in r²SCAN than its usual form) and diamond Ge.", "A real form can lie above another if it is made at high pressure or temperature. DFT can also misrank two forms, as r²SCAN puts rutile above anatase, and hcp Co above bcc.", "Er is calculated as trivalent, with its 4f electrons held in the core, so their moment and levels are left out. Its PAW file is pslibrary's, regenerated with an added f projector that was set by agreement with VASP.", "Holding 4f in the core leaves false steps in formation energy from one lanthanide to the next. The energy above the hull mostly cancels these steps. r²SCAN puts the magnetic metals Cr, Fe and Co too low in energy beside many of their compounds, so one that has been made can seem unstable, most of all where that element is among its competing phases. In our tests, the formation energies of CoSb, Co₂P, Zr₂Co, HfCo₂, FeGe, FeSi and Cr₃Si lay about 0.1 to 0.2 eV per atom above measured ones, but those of Pt's alloys with Cr or Fe (CrPt₃, FePt, FePt₃ and Fe₃Pt) lay about as far below. A frozen 4f shell overstates the lanthanides' contraction. In our r²SCAN tests against measured cells, insulators' volumes were typically 2% too large with Pr or Nd and 1 to 2% too small with Dy to Tm, against 0.5% too large with Y, La or Lu."], "structure": {"cell": {"a": 4.078, "b": 16.43, "c": 4.095}, "sites": [["Er", "4c", 0, 0.1105, 0.25], ["Co", "4c", 0, 0.32, 0.25], ["Ge", "4c", 0, 0.4556, 0.25], ["Ge", "4c", 0, 0.7493, 0.25]], "relaxed_in": "r²SCAN", "before_relaxation": {"source": "a calculated one from the Materials Project", "space_group": "Cmcm", "cell": {"a": 4.102, "b": 16.466, "c": 4.163}, "sites": [["Er", "4c", 0, 0.1084, 0.25], ["Co", "4c", 0, 0.3189, 0.25], ["Ge", "4c", 0, 0.4554, 0.25], ["Ge", "4c", 0, 0.7486, 0.25]]}}, "values": {"formation_energy_eV_per_atom": -0.593, "energy_above_hull_meV_per_atom": 25, "band_gap_eV": 0.0, "states_at_fermi_level_per_eV_per_atom": 0.41, "unenhanced_sommerfeld_coefficient_mJ_per_K2_per_mol_of_atoms": 0.96, "density_g_per_cm3": 8.99, "volume_Å3_per_atom": 17.15, "magnetic_order_without_4f_moments": "none", "dimensions_of_bonding": 3, "is_polar": false, "nearest_neighbours_Å": {"Co–Ge": 2.23, "Er–Ge": 3.06}, "neighbours": {"Er": "10 Ge at 3.06 to 3.26 Å and 4 Co at 3.11 Å", "Co": "5 Ge (1 at 2.23, 2 at 2.34 and 2 at 2.35 Å) and 4 Er at 3.11 Å", "Ge1": "1 Co at 2.23 Å, 2 Ge at 2.51 Å and 6 Er (4 at 3.09 and 2 at 3.26 Å)", "Ge2": "4 Co (2 at 2.34 and 2 at 2.35 Å), 4 Ge at 2.89 Å and 4 Er (2 at 3.06 and 2 at 3.08 Å)"}, "shortest_distances_of_other_pairs_Å": {"Co–Co": 3.69}, "lowest_mixture_of_other_formulas": [{"formula": "Er5Co4Ge10", "space_group": "P4/mbm", "share_of_atoms": 0.792, "formation_energy_eV_per_atom": -0.635, "structure_is_by_analogy": true}, {"formula": "ErCo2Ge2", "space_group": "I4/mmm", "share_of_atoms": 0.208, "formation_energy_eV_per_atom": -0.552, "structure_is_from": "the Materials Project"}], "energy_above_that_mixture_meV_per_atom": 25}, "notes_on_the_results": {"notes": ["Another structure of this formula, one built by analogy in space group Immm, lies 16 meV per atom below the crystal. That structure has a formation energy of −0.608 eV per atom and 16.9 Å³ per atom, and is listed with 16 atoms in its primitive cell. On its own mesh of k-points, that structure's gap is zero in r²SCAN.", "The relaxed crystal is itself among the listed phases, one from the Materials Project, and the Materials Project or the COD lists a sample in its space group.", "No lower state came from starting with parallel or opposed spins."]}, "run_times": {"relaxation_and_ground_state": ["The learned potential PET-OMat, first guess at the structure, which DFT may not use (8 atoms): 8 s on 4 vCPUs (AMD EPYC).", "Our DFT code, r²SCAN single point, 8 runs (8 atoms): from 10 s (280 k-points, light settings) to 28 s (280 k-points, spin-polarised, light settings) on 4 vCPUs (AMD EPYC), summing to 2.3 min.", "Our DFT code, r²SCAN single point, 4 runs (16 atoms, spin-polarised, light settings): from 12 s (140 k-points) to 38 s (144 k-points) on 16 vCPUs (AMD EPYC), summing to 91 s.", "Our DFT code, r²SCAN relaxation, 2 runs (8 atoms): 11 s (270 k-points, 5 steps) and 23 s (630 k-points, 6 steps) on 16 vCPUs (AMD EPYC).", "Our DFT code, r²SCAN single point with band energies (8 atoms, 320 k-points, bands at 281 k-points): 10 s on 16 vCPUs (AMD EPYC).", "Together these used 46 vCPU-minutes."]}}